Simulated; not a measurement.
{"material": "PdZn on Ge(110)", "family": "metallic compounds on silicon and germanium", "design": {"semiconductor": "Ge", "face": "(110)", "contact": "PdZn"}, "name": "PdZn on Ge(110)", "semiconductor": "Ge", "semiconductor_face": "(110)", "contact": "PdZn", "contact_structure": "relaxed from COD 1538775", "contact_space_group": "P4/mmm", "spin": "none, so any magnetic order is left out", "terminating_element": null, "segregated_element": null, "method": "Periodic cells of alternating semiconductor and contact, each with two interfaces and its own orientation of the contact, which takes the strain. The learned potential PET-MAD chose each cell's endings and arrangement. Our DFT code then relaxed all but the semiconductor's middle in r²SCAN (PAW, 480 eV). A barrier joins r²SCAN's Fermi level to the bulk's HSE06 band edges through the electrostatic potential in that middle, with spin–orbit coupling in the valence edge. It and the interface energy are means of the cell's two interfaces. The interface energy is against the bulk semiconductor and the strained contact, whose strain energy is the learned potential's, at the chemical potentials given, which are in the middle of any range that is left free, and against the pure element for any added atoms. That with no reservoir has each cell at the potentials that favour it least, of those that the two crystals allow. A relaxation has settled once its forces are under 0.12 eV/Å and the next step promises under 0.03 eV, or once they are under 0.35 eV/Å and two steps have gained under 0.03 eV.", "check_against_measurements": {"summary": "This method failed its comparison with measurements on such contacts. Against published barriers of 12 compound contacts on Si and Ge, half of them sputtered nitrides and most with one reading, it was 0.30 eV off (root mean square). The difference between two contacts was 0.36 eV off, which is worse than the 0.26 eV of predicting none, and had the right sign in only 7 of 18 pairs that differ by 0.2 eV or more. Three of the nitrides, including the worst miss, had an amorphous layer at the interface, which the calculation lacks, but it fails without them too. SiGe and interface energies are unchecked. So these values are this method's, and aren't known to be a real contact's.", "properties": {}}, "known_limit": "In the comparison with measurements, six of the seven contacts on Ge whose electron barriers were calculated under 0.35 eV measure 0.49 to 0.60 eV. So a low calculated electron barrier on Ge, or a high one for holes, is probably not a real contact's.", "notes": ["every interface is clean and at 0 K; the search lets the outer 3 to 4 Å of each crystal mix, which for a reactive metal can take up most or all of the contact, as that may be only 11 Å thick", "the search is short and can miss the lowest arrangement, and the barriers have no image lowering or band bending", "the k-mesh is shifted to leave out the zone's centre, so states at a band's very edge aren't sampled; a negative barrier means that the Fermi level lies in the band, and its size is rough", "VASP supplied the band edges' small steps from the k-mesh to the true extrema, and the spin–orbit shift"], "caution": "Some of these results are doubtful; see the notes after them.", "electron_barrier_eV": 0.53, "hole_barrier_eV": 0.12, "hse06_band_gap_eV": 0.65, "interface_energy_J_per_m2": 0.78, "interface_energy_with_no_reservoir_J_per_m2": 1.32, "values_are": "means over the cells", "cells_without_a_result": 0, "barrier_standard_error_eV": 0.07, "barrier_standard_error_is": "from the 0.14 eV by which such a contact's cells usually scatter", "chemical_potentials_against_the_elements_eV": {"Ge": 0.0, "Pd": -0.6, "Zn": -0.6}, "cells": [{"contact_face": "(001)", "contact_strains_percent": [4.4, -1.6], "area_angstrom2": 68.3, "formula": "Ge77Pd40Zn32", "electron_barrier_eV": 0.47, "hole_barrier_eV": 0.19, "interface_energy_J_per_m2": 0.86, "rough_electron_barriers_at_the_semiconductors_upper_and_lower_faces_from_the_field_in_its_middle_eV": [0.57, 0.36], "k_mesh": [6, 2, 1], "largest_force_eV_per_angstrom": 0.087, "relaxation_settled": true, "thickest_mixed_layer_angstrom": 0.0, "contact_atoms": 72, "contact_atoms_over_3.6_angstrom_from_the_semiconductors": 45, "structure_from_the_learned_potential": {"lattice_angstrom": [[0.0, 5.676, 0.0], [-12.04, 0.0, 0.0], [-4.783, 2.58, 40.572]], "species": ["Pd", "Pd", "Pd", "Pd", "Pd", "Pd", "Pd", "Pd", "Zn", "Zn", "Zn", "Zn", "Zn", "Zn", "Zn", "Zn", "Pd", "Pd", "Pd", "Pd", "Pd", "Pd", "Pd", "Pd", "Ge", "Ge", "Ge", "Ge", "Ge", "Ge", "Ge", "Ge", "Ge", "Ge", "Ge", "Ge", "Ge", "Ge", "Ge", "Ge", "Ge", "Ge", "Ge", "Ge", "Ge", "Ge", "Ge", "Ge", "Ge", "Ge", "Ge", "Ge", "Ge", "Ge", "Ge", "Ge", "Ge", "Ge", "Ge", "Ge", "Ge", "Ge", "Ge", "Ge", "Ge", "Ge", "Ge", "Ge", "Ge", "Ge", "Ge", "Ge", "Ge", "Ge", "Ge", "Ge", "Ge", "Ge", "Ge", "Ge", "Ge", "Ge", "Ge", "Ge", "Ge", "Ge", "Ge", "Ge", "Ge", "Ge", "Ge", "Ge", "Ge", "Ge", "Ge", "Ge", "Ge", "Ge", "Ge", "Ge", "Ge", "Pd", "Pd", "Pd", "Pd", "Pd", "Pd", "Pd", "Pd", "Zn", "Zn", "Zn", "Zn", "Zn", "Zn", "Zn", "Zn", "Pd", "Pd", "Pd", "Pd", "Pd", "Pd", "Pd", "Pd", "Zn", "Zn", "Zn", "Zn", "Zn", "Zn", "Zn", "Zn", "Pd", "Pd", "Pd", "Pd", "Pd", "Pd", "Pd", "Pd", "Zn", "Zn", "Zn", "Zn", "Zn", "Zn", "Zn", "Zn"], "cartesian_positions_angstrom": [[-10.488, 0.708, -17.184], [-4.535, 0.706, -17.149], [-4.545, 3.547, -17.129], [-10.496, 3.545, -17.166], [-1.483, 0.708, -17.162], [-7.547, 0.706, -17.132], [-7.539, 3.547, -17.111], [-1.472, 3.545, -17.139], [0.038, 4.988, -15.591], [-6.031, 2.104, -15.558], [-9.027, 4.966, -15.51], [-9.046, 2.126, -15.51], [-2.994, 2.126, -15.558], [-3.012, 4.966, -15.556], [0.037, 2.105, -15.517], [-6.032, 4.988, -15.482], [-7.526, 0.731, -13.804], [-1.494, 0.681, -13.86], [-10.536, 0.681, -13.811], [-1.443, 3.561, -13.893], [-4.497, 0.733, -13.843], [-7.472, 3.522, -13.833], [-10.587, 3.564, -13.838], [-4.55, 3.527, -13.874], [-5.992, 2.13, -12.371], [-0.021, 4.954, -12.367], [-2.78, 2.181, -12.352], [-8.829, 4.903, -12.318], [-3.201, 4.906, -12.344], [-9.228, 2.179, -12.322], [-6.014, 1.244, -10.088], [-0.001, 0.176, -10.087], [-2.09, 1.525, -10.014], [-9.945, 1.522, -10.002], [-3.921, 5.573, -10.015], [-8.11, 5.578, -10.0], [-6.015, 2.748, -8.089], [-0.001, 4.348, -8.09], [-1.988, 2.894, -8.0], [-10.051, 2.898, -7.996], [-4.028, 4.203, -8.002], [-8.005, 4.198, -7.997], [-2.007, 1.419, -6.02], [-10.033, 1.419, -6.02], [-6.02, 1.419, -6.02], [0.0, 0.0, -6.02], [-8.027, 0.0, -6.02], [-4.013, 0.0, -6.02], [0.0, 4.257, -4.013], [-8.027, 4.257, -4.013], [-4.013, 4.257, -4.013], [-10.033, 2.838, -4.013], [-6.02, 2.838, -4.013], [-2.007, 2.838, -4.013], [-10.033, 1.419, -2.007], [-6.02, 1.419, -2.007], [-2.007, 1.419, -2.007], [-8.027, 0.0, -2.007], [-4.013, 0.0, -2.007], [0.0, 0.0, -2.007], [-8.027, 4.257, 0.0], [-4.013, 4.257, 0.0], [0.0, 4.257, 0.0], [-6.02, 2.838, 0.0], [-2.007, 2.838, 0.0], [-10.033, 2.838, 0.0], [-6.02, 1.419, 2.007], [-2.007, 1.419, 2.007], [-10.033, 1.419, 2.007], [-4.013, 0.0, 2.007], [0.0, 0.0, 2.007], [-8.027, 0.0, 2.007], [-4.013, 4.257, 4.013], [0.0, 4.257, 4.013], [-8.027, 4.257, 4.013], [-2.007, 2.838, 4.013], [-10.033, 2.838, 4.013], [-6.02, 2.838, 4.013], [-2.007, 1.419, 6.02], [-10.033, 1.419, 6.02], [-6.02, 1.419, 6.02], [0.0, 0.0, 6.02], [-8.027, 0.0, 6.02], [-4.013, 0.0, 6.02], [-0.008, 4.165, 7.955], [-9.99, 2.886, 7.989], [-4.058, 4.244, 8.036], [-7.977, 4.307, 8.042], [-2.035, 2.794, 8.073], [-6.036, 2.803, 8.105], [-11.949, 5.512, 9.95], [-10.089, 1.412, 9.924], [-4.121, 0.053, 9.994], [-7.974, 0.136, 9.999], [-1.97, 1.237, 10.013], [-6.025, 1.671, 10.351], [-7.769, 4.576, 12.1], [-11.066, 4.714, 12.192], [-4.457, 4.651, 12.172], [-10.682, 2.007, 12.257], [-1.953, 1.904, 12.349], [-6.087, 2.881, 12.597], [-6.211, 0.224, 13.522], [-9.235, 0.427, 13.578], [-0.382, 3.296, 13.701], [-0.327, 0.509, 13.704], [-9.166, 3.311, 13.689], [-3.301, 3.294, 13.836], [-3.319, 0.458, 13.842], [-7.633, 1.858, 15.14], [-4.957, 1.896, 15.223], [-7.675, 4.707, 15.286], [-10.776, 4.723, 15.294], [-10.764, 1.872, 15.297], [-4.896, 4.676, 15.366], [-1.767, 4.731, 15.4], [-1.774, 1.867, 15.468], [-9.211, 3.28, 16.815], [-9.225, 0.458, 16.859], [-3.37, 3.281, 16.923], [-3.366, 0.456, 16.949], [-0.196, 3.294, 16.949], [-6.314, 0.462, 16.985], [-0.19, 0.457, 16.962], [-6.324, 3.273, 17.004], [-4.81, 4.704, 18.6], [-1.788, 4.704, 18.494], [-10.69, 4.699, 18.524], [-7.833, 4.707, 18.591], [-4.805, 1.873, 18.608], [-1.785, 1.877, 18.504], [-10.694, 1.883, 18.529], [-7.837, 1.87, 18.6], [-3.248, 3.29, 20.164], [-0.241, 3.29, 20.089], [-9.304, 3.289, 20.256], [-6.309, 3.289, 20.222], [-3.249, 0.448, 20.158], [-0.239, 0.45, 20.073], [-9.309, 0.449, 20.246], [-6.306, 0.448, 20.211], [-4.753, 4.711, 21.793], [-1.72, 4.716, 21.756], [-10.855, 4.712, 21.807], [-7.794, 4.717, 21.842], [-4.753, 1.866, 21.788], [-1.722, 1.862, 21.754], [-10.855, 1.866, 21.806], [-7.792, 1.86, 21.84]]}, "structure_relaxed_in_r2scan": {"lattice_angstrom": [[0.0, 5.676, 0.0], [-12.04, 0.0, 0.0], [-4.787, 2.588, 40.593]], "species": ["Pd", "Pd", "Pd", "Pd", "Pd", "Pd", "Pd", "Pd", "Zn", "Zn", "Zn", "Zn", "Zn", "Zn", "Zn", "Zn", "Pd", "Pd", "Pd", "Pd", "Pd", "Pd", "Pd", "Pd", "Ge", "Ge", "Ge", "Ge", "Ge", "Ge", "Ge", "Ge", "Ge", "Ge", "Ge", "Ge", "Ge", "Ge", "Ge", "Ge", "Ge", "Ge", "Ge", "Ge", "Ge", "Ge", "Ge", "Ge", "Ge", "Ge", "Ge", "Ge", "Ge", "Ge", "Ge", "Ge", "Ge", "Ge", "Ge", "Ge", "Ge", "Ge", "Ge", "Ge", "Ge", "Ge", "Ge", "Ge", "Ge", "Ge", "Ge", "Ge", "Ge", "Ge", "Ge", "Ge", "Ge", "Ge", "Ge", "Ge", "Ge", "Ge", "Ge", "Ge", "Ge", "Ge", "Ge", "Ge", "Ge", "Ge", "Ge", "Ge", "Ge", "Ge", "Ge", "Ge", "Ge", "Ge", "Ge", "Ge", "Ge", "Pd", "Pd", "Pd", "Pd", "Pd", "Pd", "Pd", "Pd", "Zn", "Zn", "Zn", "Zn", "Zn", "Zn", "Zn", "Zn", "Pd", "Pd", "Pd", "Pd", "Pd", "Pd", "Pd", "Pd", "Zn", "Zn", "Zn", "Zn", "Zn", "Zn", "Zn", "Zn", "Pd", "Pd", "Pd", "Pd", "Pd", "Pd", "Pd", "Pd", "Zn", "Zn", "Zn", "Zn", "Zn", "Zn", "Zn", "Zn"], "cartesian_positions_angstrom": [[-10.494, 0.707, -17.158], [-4.537, 0.697, -17.132], [-4.55, 3.541, -17.108], [-10.512, 3.544, -17.135], [-1.485, 0.708, -17.139], [-7.534, 0.698, -17.123], [-7.516, 3.539, -17.111], [-1.465, 3.542, -17.122], [0.037, 4.998, -15.556], [-6.031, 2.086, -15.53], [-9.017, 4.953, -15.504], [-9.039, 2.131, -15.505], [-2.998, 2.128, -15.547], [-3.016, 4.954, -15.544], [0.037, 2.11, -15.45], [-6.03, 4.973, -15.422], [-7.549, 0.712, -13.784], [-1.525, 0.697, -13.853], [-10.504, 0.697, -13.794], [-1.472, 3.583, -13.869], [-4.468, 0.709, -13.819], [-7.484, 3.499, -13.804], [-10.57, 3.586, -13.81], [-4.527, 3.499, -13.84], [-5.988, 2.106, -12.372], [-0.021, 4.98, -12.384], [-2.827, 2.204, -12.307], [-8.876, 4.875, -12.274], [-3.164, 4.875, -12.288], [-9.181, 2.21, -12.28], [-6.018, 1.246, -10.082], [-0.002, 0.168, -10.095], [-2.1, 1.517, -10.007], [-9.941, 1.515, -10.0], [-3.921, 5.579, -10.0], [-8.118, 5.575, -9.993], [-6.019, 2.745, -8.077], [-0.0, 4.348, -8.082], [-1.989, 2.896, -8.003], [-10.052, 2.895, -7.999], [-4.032, 4.198, -7.999], [-8.007, 4.195, -7.995], [-2.007, 1.419, -6.02], [-10.033, 1.419, -6.02], [-6.02, 1.419, -6.02], [0.0, 0.0, -6.02], [-8.027, 0.0, -6.02], [-4.013, 0.0, -6.02], [0.0, 4.257, -4.013], [-8.027, 4.257, -4.013], [-4.013, 4.257, -4.013], [-10.033, 2.838, -4.013], [-6.02, 2.838, -4.013], [-2.007, 2.838, -4.013], [-10.033, 1.419, -2.007], [-6.02, 1.419, -2.007], [-2.007, 1.419, -2.007], [-8.027, 0.0, -2.007], [-4.013, 0.0, -2.007], [0.0, 0.0, -2.007], [-8.027, 4.257, 0.0], [-4.013, 4.257, 0.0], [0.0, 4.257, 0.0], [-6.02, 2.838, 0.0], [-2.007, 2.838, 0.0], [-10.033, 2.838, 0.0], [-6.02, 1.419, 2.007], [-2.007, 1.419, 2.007], [-10.033, 1.419, 2.007], [-4.013, 0.0, 2.007], [0.0, 0.0, 2.007], [-8.027, 0.0, 2.007], [-4.013, 4.257, 4.013], [0.0, 4.257, 4.013], [-8.027, 4.257, 4.013], [-2.007, 2.838, 4.013], [-10.033, 2.838, 4.013], [-6.02, 2.838, 4.013], [-2.007, 1.419, 6.02], [-10.033, 1.419, 6.02], [-6.02, 1.419, 6.02], [0.0, 0.0, 6.02], [-8.027, 0.0, 6.02], [-4.013, 0.0, 6.02], [-0.005, 4.173, 7.959], [-9.994, 2.892, 7.985], [-4.055, 4.25, 8.029], [-7.979, 4.31, 8.034], [-2.03, 2.801, 8.061], [-6.032, 2.808, 8.092], [-11.931, 5.519, 9.958], [-10.086, 1.421, 9.921], [-4.122, 0.071, 9.977], [-7.97, 0.149, 9.99], [-1.957, 1.253, 10.012], [-6.02, 1.693, 10.332], [-7.798, 4.585, 12.092], [-11.0, 4.654, 12.149], [-4.444, 4.65, 12.15], [-10.691, 2.018, 12.238], [-1.955, 1.922, 12.353], [-6.092, 2.907, 12.568], [-6.21, 0.223, 13.492], [-9.272, 0.424, 13.622], [-0.356, 3.28, 13.699], [-0.285, 0.497, 13.672], [-9.157, 3.31, 13.695], [-3.323, 3.288, 13.828], [-3.322, 0.452, 13.834], [-7.64, 1.854, 15.122], [-4.961, 1.894, 15.199], [-7.686, 4.713, 15.282], [-10.774, 4.706, 15.296], [-10.763, 1.882, 15.301], [-4.894, 4.668, 15.349], [-1.76, 4.725, 15.336], [-1.77, 1.864, 15.429], [-9.226, 3.282, 16.852], [-9.242, 0.457, 16.872], [-3.337, 3.283, 16.919], [-3.341, 0.452, 16.927], [-0.227, 3.295, 16.923], [-6.304, 0.463, 16.95], [-0.214, 0.452, 16.924], [-6.321, 3.276, 16.974], [-4.821, 4.703, 18.59], [-1.779, 4.713, 18.503], [-10.726, 4.7, 18.525], [-7.804, 4.713, 18.584], [-4.808, 1.873, 18.591], [-1.776, 1.868, 18.512], [-10.74, 1.878, 18.533], [-7.807, 1.864, 18.587], [-3.258, 3.293, 20.15], [-0.257, 3.291, 20.123], [-9.292, 3.287, 20.212], [-6.3, 3.291, 20.24], [-3.268, 0.447, 20.153], [-0.251, 0.451, 20.116], [-9.301, 0.453, 20.213], [-6.295, 0.451, 20.228], [-4.75, 4.708, 21.824], [-1.738, 4.719, 21.788], [-10.838, 4.705, 21.813], [-7.81, 4.721, 21.859], [-4.746, 1.874, 21.817], [-1.746, 1.86, 21.787], [-10.838, 1.873, 21.815], [-7.8, 1.859, 21.854]]}}, {"contact_face": "(100)", "contact_strains_percent": [4.4, 0.4], "area_angstrom2": 91.1, "formula": "Ge104Pd46Zn36", "electron_barrier_eV": 0.59, "hole_barrier_eV": 0.06, "interface_energy_J_per_m2": 0.75, "k_mesh": [4, 2, 1], "largest_force_eV_per_angstrom": 0.035, "relaxation_settled": true, "thickest_mixed_layer_angstrom": 1.5, "contact_atoms": 82, "contact_atoms_over_3.6_angstrom_from_the_semiconductors": 45, "structure_from_the_learned_potential": {"lattice_angstrom": [[4.013, 5.676, 0.0], [-12.04, 5.676, 0.0], [-6.701, 0.568, 39.017]], "species": ["Pd", "Pd", "Pd", "Pd", "Pd", "Pd", "Pd", "Pd", "Pd", "Zn", "Zn", "Zn", "Zn", "Zn", "Zn", "Zn", "Zn", "Zn", "Pd", "Pd", "Pd", "Ge", "Pd", "Pd", "Pd", "Pd", "Pd", "Ge", "Pd", "Ge", "Ge", "Ge", "Pd", "Ge", "Ge", "Ge", "Ge", "Ge", "Ge", "Ge", "Ge", "Ge", "Ge", "Ge", "Ge", "Ge", "Ge", "Ge", "Ge", "Ge", "Ge", "Ge", "Ge", "Ge", "Ge", "Ge", "Ge", "Ge", "Ge", "Ge", "Ge", "Ge", "Ge", "Ge", "Ge", "Ge", "Ge", "Ge", "Ge", "Ge", "Ge", "Ge", "Ge", "Ge", "Ge", "Ge", "Ge", "Ge", "Ge", "Ge", "Ge", "Ge", "Ge", "Ge", "Ge", "Ge", "Ge", "Ge", "Ge", "Ge", "Ge", "Ge", "Ge", "Ge", "Ge", "Ge", "Ge", "Ge", "Ge", "Ge", "Ge", "Ge", "Ge", "Ge", "Ge", "Ge", "Ge", "Ge", "Ge", "Ge", "Ge", "Ge", "Ge", "Ge", "Ge", "Ge", "Ge", "Ge", "Ge", "Ge", "Ge", "Ge", "Ge", "Ge", "Ge", "Ge", "Ge", "Ge", "Pd", "Ge", "Ge", "Ge", "Pd", "Ge", "Pd", "Pd", "Pd", "Pd", "Pd", "Pd", "Pd", "Zn", "Zn", "Zn", "Zn", "Zn", "Zn", "Zn", "Zn", "Zn", "Pd", "Pd", "Pd", "Pd", "Pd", "Pd", "Pd", "Pd", "Pd", "Zn", "Zn", "Zn", "Zn", "Zn", "Zn", "Zn", "Zn", "Zn", "Pd", "Pd", "Pd", "Pd", "Pd", "Pd", "Pd", "Pd", "Pd", "Zn", "Zn", "Zn", "Zn", "Zn", "Zn", "Zn", "Zn", "Zn"], "cartesian_positions_angstrom": [[-3.34, 2.895, -16.795], [2.233, 5.567, -16.785], [-0.649, 4.238, -16.778], [-4.587, 6.404, -16.65], [-7.241, 5.225, -16.625], [0.839, 1.383, -16.684], [-5.824, 9.584, -16.608], [-8.563, 8.37, -16.629], [-1.892, 7.337, -16.478], [-1.354, 2.087, -15.407], [0.246, 6.245, -15.393], [-5.264, 4.051, -15.383], [-2.844, 4.961, -15.389], [-7.768, 10.621, -15.288], [-6.536, 7.432, -15.25], [1.42, 3.592, -15.239], [-3.73, 8.762, -15.192], [-9.194, 6.2, -15.104], [-0.9, 4.177, -13.901], [-3.606, 2.697, -13.882], [-4.299, 6.672, -13.821], [-1.717, 6.62, -13.817], [-6.794, 5.241, -13.754], [2.228, 5.746, -13.754], [0.586, 1.635, -13.736], [-5.71, 9.423, -13.638], [-8.503, 8.748, -13.671], [-6.622, 7.401, -12.493], [-9.132, 6.279, -12.523], [-7.588, 10.785, -12.463], [-1.627, 2.235, -12.456], [-4.496, 4.584, -12.459], [-2.141, 8.46, -12.355], [0.597, 4.844, -12.13], [1.84, 2.781, -11.901], [-8.059, 4.112, -11.87], [-2.063, 7.199, -10.261], [-3.995, 5.609, -10.181], [-6.042, 6.993, -10.091], [-1.919, 1.523, -10.056], [-8.023, 11.326, -10.035], [0.013, 5.874, -10.013], [-10.042, 7.056, -9.874], [-8.058, 5.597, -9.884], [-2.003, 8.448, -8.091], [-6.034, 8.453, -8.075], [-4.034, 4.267, -8.084], [0.018, 4.338, -8.066], [-1.978, 2.907, -8.029], [-8.01, 9.913, -8.031], [2.0, 2.888, -7.971], [-8.031, 4.16, -7.94], [-6.02, 7.095, -6.02], [-2.007, 7.095, -6.02], [-10.033, 7.095, -6.02], [-2.007, 1.419, -6.02], [-8.027, 5.676, -6.02], [-4.013, 5.676, -6.02], [0.0, 0.0, -6.02], [0.0, 5.676, -6.02], [-8.027, 4.257, -4.013], [-4.013, 4.257, -4.013], [-8.027, 9.932, -4.013], [0.0, 4.257, -4.013], [-6.02, 8.514, -4.013], [-6.02, 2.838, -4.013], [2.007, 2.838, -4.013], [-2.007, 2.838, -4.013], [-6.02, 7.095, -2.007], [-2.007, 7.095, -2.007], [-10.033, 7.095, -2.007], [-2.007, 1.419, -2.007], [-8.027, 5.676, -2.007], [-4.013, 5.676, -2.007], [0.0, 0.0, -2.007], [0.0, 5.676, -2.007], [-8.027, 4.257, 0.0], [-4.013, 4.257, 0.0], [-8.027, 9.932, 0.0], [0.0, 4.257, 0.0], [-6.02, 8.514, 0.0], [-6.02, 2.838, 0.0], [2.007, 2.838, 0.0], [-2.007, 2.838, 0.0], [-6.02, 7.095, 2.007], [-2.007, 7.095, 2.007], [-10.033, 7.095, 2.007], [-2.007, 1.419, 2.007], [-8.027, 5.676, 2.007], [-4.013, 5.676, 2.007], [0.0, 0.0, 2.007], [0.0, 5.676, 2.007], [-8.027, 4.257, 4.013], [-4.013, 4.257, 4.013], [-8.027, 9.932, 4.013], [0.0, 4.257, 4.013], [-6.02, 8.514, 4.013], [-6.02, 2.838, 4.013], [2.007, 2.838, 4.013], [-2.007, 2.838, 4.013], [-6.02, 7.095, 6.02], [-2.007, 7.095, 6.02], [-10.033, 7.095, 6.02], [-2.007, 1.419, 6.02], [-8.027, 5.676, 6.02], [-4.013, 5.676, 6.02], [0.0, 0.0, 6.02], [0.0, 5.676, 6.02], [-8.006, 4.175, 7.949], [1.965, 2.878, 7.984], [-8.029, 9.89, 8.018], [-1.977, 2.894, 8.037], [-4.029, 4.256, 8.072], [-6.021, 8.475, 8.059], [-0.004, 4.357, 8.074], [-1.996, 8.438, 8.105], [-8.06, 5.636, 9.861], [-10.053, 7.015, 9.861], [-8.035, 11.282, 10.026], [-0.008, 5.871, 10.046], [-6.029, 7.004, 10.054], [-1.919, 1.498, 10.064], [-3.995, 5.608, 10.147], [-2.095, 7.238, 10.317], [-8.142, 4.33, 11.903], [-10.101, 8.184, 11.977], [0.697, 4.602, 11.99], [-4.525, 4.562, 12.398], [-2.277, 8.549, 12.416], [-7.895, 10.547, 12.423], [-1.582, 2.196, 12.466], [-6.242, 7.516, 12.474], [-5.798, 9.699, 13.64], [-1.671, 6.612, 13.741], [-8.353, 8.324, 13.669], [0.622, 1.377, 13.733], [-6.943, 5.432, 13.738], [2.115, 5.677, 13.731], [-3.618, 2.688, 13.834], [-4.257, 6.588, 13.852], [-0.763, 4.146, 13.87], [-9.197, 6.194, 15.079], [-3.783, 8.813, 15.109], [1.495, 3.433, 15.167], [-7.859, 10.483, 15.232], [-5.289, 4.105, 15.249], [-6.42, 7.464, 15.301], [-2.755, 4.907, 15.333], [-1.354, 2.035, 15.344], [0.204, 6.234, 15.39], [-1.941, 7.37, 16.392], [-5.845, 9.646, 16.599], [-8.522, 8.278, 16.654], [0.812, 1.283, 16.661], [-7.244, 5.218, 16.611], [-4.552, 6.287, 16.643], [2.197, 5.495, 16.737], [-0.57, 4.14, 16.73], [-3.355, 2.874, 16.726], [1.508, 3.392, 18.148], [0.078, 6.424, 18.098], [-6.535, 7.29, 18.07], [-7.843, 10.412, 18.151], [-1.264, 2.067, 18.143], [-2.538, 5.237, 18.04], [-3.868, 8.493, 17.932], [-9.241, 6.069, 18.092], [-5.285, 4.032, 17.985], [2.122, 5.618, 19.569], [-3.249, 3.11, 19.508], [-5.872, 9.406, 19.448], [0.775, 1.28, 19.547], [-0.502, 4.303, 19.553], [-1.892, 7.514, 19.381], [-7.271, 4.964, 19.413], [-8.537, 8.172, 19.581], [-4.542, 6.195, 19.42], [1.538, 3.452, 21.038], [0.108, 6.639, 20.941], [-6.589, 7.025, 20.866], [-7.911, 10.386, 20.95], [-1.249, 2.233, 20.97], [-2.46, 5.342, 20.857], [-3.904, 8.359, 20.805], [-9.3, 5.896, 20.907], [-5.263, 4.035, 20.836]]}, "structure_relaxed_in_r2scan": {"lattice_angstrom": [[4.013, 5.676, 0.0], [-12.04, 5.676, 0.0], [-6.701, 0.566, 38.988]], "species": ["Pd", "Pd", "Pd", "Pd", "Pd", "Pd", "Pd", "Pd", "Pd", "Zn", "Zn", "Zn", "Zn", "Zn", "Zn", "Zn", "Zn", "Zn", "Pd", "Pd", "Pd", "Ge", "Pd", "Pd", "Pd", "Pd", "Pd", "Ge", "Pd", "Ge", "Ge", "Ge", "Pd", "Ge", "Ge", "Ge", "Ge", "Ge", "Ge", "Ge", "Ge", "Ge", "Ge", "Ge", "Ge", "Ge", "Ge", "Ge", "Ge", "Ge", "Ge", "Ge", "Ge", "Ge", "Ge", "Ge", "Ge", "Ge", "Ge", "Ge", "Ge", "Ge", "Ge", "Ge", "Ge", "Ge", "Ge", "Ge", "Ge", "Ge", "Ge", "Ge", "Ge", "Ge", "Ge", "Ge", "Ge", "Ge", "Ge", "Ge", "Ge", "Ge", "Ge", "Ge", "Ge", "Ge", "Ge", "Ge", "Ge", "Ge", "Ge", "Ge", "Ge", "Ge", "Ge", "Ge", "Ge", "Ge", "Ge", "Ge", "Ge", "Ge", "Ge", "Ge", "Ge", "Ge", "Ge", "Ge", "Ge", "Ge", "Ge", "Ge", "Ge", "Ge", "Ge", "Ge", "Ge", "Ge", "Ge", "Ge", "Ge", "Ge", "Ge", "Ge", "Ge", "Ge", "Ge", "Ge", "Pd", "Ge", "Ge", "Ge", "Pd", "Ge", "Pd", "Pd", "Pd", "Pd", "Pd", "Pd", "Pd", "Zn", "Zn", "Zn", "Zn", "Zn", "Zn", "Zn", "Zn", "Zn", "Pd", "Pd", "Pd", "Pd", "Pd", "Pd", "Pd", "Pd", "Pd", "Zn", "Zn", "Zn", "Zn", "Zn", "Zn", "Zn", "Zn", "Zn", "Pd", "Pd", "Pd", "Pd", "Pd", "Pd", "Pd", "Pd", "Pd", "Zn", "Zn", "Zn", "Zn", "Zn", "Zn", "Zn", "Zn", "Zn"], "cartesian_positions_angstrom": [[-3.333, 2.906, -16.781], [2.223, 5.574, -16.757], [-0.637, 4.243, -16.758], [-4.598, 6.41, -16.651], [-7.25, 5.235, -16.642], [0.832, 1.37, -16.671], [-5.839, 9.582, -16.606], [-8.576, 8.358, -16.617], [-1.891, 7.343, -16.45], [-1.362, 2.09, -15.387], [0.238, 6.236, -15.341], [-5.266, 4.067, -15.404], [-2.842, 4.975, -15.36], [-7.766, 10.605, -15.266], [-6.544, 7.428, -15.238], [1.425, 3.603, -15.196], [-3.736, 8.787, -15.208], [-9.184, 6.18, -15.089], [-0.901, 4.157, -13.894], [-3.635, 2.713, -13.901], [-4.293, 6.693, -13.836], [-1.742, 6.618, -13.771], [-6.778, 5.238, -13.767], [2.24, 5.756, -13.748], [0.608, 1.62, -13.742], [-5.709, 9.441, -13.667], [-8.483, 8.716, -13.68], [-6.567, 7.418, -12.487], [-9.121, 6.267, -12.53], [-7.611, 10.758, -12.46], [-1.666, 2.249, -12.46], [-4.476, 4.604, -12.45], [-2.097, 8.473, -12.303], [0.611, 4.833, -12.12], [1.849, 2.767, -11.893], [-8.04, 4.105, -11.882], [-2.062, 7.198, -10.217], [-3.998, 5.624, -10.167], [-6.058, 6.996, -10.072], [-1.908, 1.532, -10.051], [-8.019, 11.327, -10.034], [0.021, 5.882, -9.997], [-10.043, 7.062, -9.849], [-8.07, 5.595, -9.881], [-2.003, 8.456, -8.076], [-6.038, 8.458, -8.057], [-4.038, 4.267, -8.076], [0.015, 4.332, -8.056], [-1.985, 2.908, -8.021], [-8.007, 9.915, -8.024], [2.003, 2.898, -7.952], [-8.035, 4.16, -7.932], [-6.02, 7.095, -6.02], [-2.007, 7.095, -6.02], [-10.033, 7.095, -6.02], [-2.007, 1.419, -6.02], [-8.027, 5.676, -6.02], [-4.013, 5.676, -6.02], [0.0, 0.0, -6.02], [0.0, 5.676, -6.02], [-8.027, 4.257, -4.013], [-4.013, 4.257, -4.013], [-8.027, 9.932, -4.013], [0.0, 4.257, -4.013], [-6.02, 8.514, -4.013], [-6.02, 2.838, -4.013], [2.007, 2.838, -4.013], [-2.007, 2.838, -4.013], [-6.02, 7.095, -2.007], [-2.007, 7.095, -2.007], [-10.033, 7.095, -2.007], [-2.007, 1.419, -2.007], [-8.027, 5.676, -2.007], [-4.013, 5.676, -2.007], [0.0, 0.0, -2.007], [0.0, 5.676, -2.007], [-8.027, 4.257, 0.0], [-4.013, 4.257, 0.0], [-8.027, 9.932, 0.0], [0.0, 4.257, 0.0], [-6.02, 8.514, 0.0], [-6.02, 2.838, 0.0], [2.007, 2.838, 0.0], [-2.007, 2.838, 0.0], [-6.02, 7.095, 2.007], [-2.007, 7.095, 2.007], [-10.033, 7.095, 2.007], [-2.007, 1.419, 2.007], [-8.027, 5.676, 2.007], [-4.013, 5.676, 2.007], [0.0, 0.0, 2.007], [0.0, 5.676, 2.007], [-8.027, 4.257, 4.013], [-4.013, 4.257, 4.013], [-8.027, 9.932, 4.013], [0.0, 4.257, 4.013], [-6.02, 8.514, 4.013], [-6.02, 2.838, 4.013], [2.007, 2.838, 4.013], [-2.007, 2.838, 4.013], [-6.02, 7.095, 6.02], [-2.007, 7.095, 6.02], [-10.033, 7.095, 6.02], [-2.007, 1.419, 6.02], [-8.027, 5.676, 6.02], [-4.013, 5.676, 6.02], [0.0, 0.0, 6.02], [0.0, 5.676, 6.02], [-8.002, 4.171, 7.94], [1.972, 2.878, 7.977], [-8.022, 9.888, 8.008], [-1.974, 2.893, 8.029], [-4.027, 4.248, 8.064], [-6.021, 8.48, 8.039], [0.004, 4.35, 8.066], [-1.993, 8.441, 8.088], [-8.059, 5.632, 9.857], [-10.042, 7.016, 9.856], [-8.028, 11.275, 10.018], [0.003, 5.873, 10.039], [-6.031, 7.013, 10.033], [-1.898, 1.502, 10.063], [-3.995, 5.623, 10.129], [-2.084, 7.245, 10.285], [-8.118, 4.335, 11.915], [-10.128, 8.209, 11.959], [0.694, 4.624, 12.018], [-4.5, 4.574, 12.381], [-2.24, 8.563, 12.381], [-7.881, 10.527, 12.415], [-1.628, 2.225, 12.469], [-6.237, 7.522, 12.457], [-5.796, 9.687, 13.654], [-1.699, 6.616, 13.717], [-8.365, 8.313, 13.656], [0.661, 1.36, 13.739], [-6.925, 5.429, 13.756], [2.157, 5.711, 13.725], [-3.662, 2.694, 13.854], [-4.255, 6.615, 13.846], [-0.799, 4.133, 13.878], [-9.184, 6.181, 15.048], [-3.792, 8.815, 15.126], [1.492, 3.451, 15.124], [-7.869, 10.458, 15.224], [-5.292, 4.114, 15.268], [-6.42, 7.465, 15.286], [-2.768, 4.927, 15.318], [-1.356, 2.054, 15.333], [0.205, 6.228, 15.349], [-1.934, 7.384, 16.388], [-5.851, 9.637, 16.595], [-8.537, 8.262, 16.637], [0.804, 1.279, 16.637], [-7.253, 5.221, 16.619], [-4.562, 6.289, 16.647], [2.195, 5.511, 16.72], [-0.559, 4.163, 16.723], [-3.348, 2.897, 16.721], [1.503, 3.39, 18.133], [0.07, 6.445, 18.074], [-6.536, 7.3, 18.064], [-7.85, 10.403, 18.136], [-1.262, 2.085, 18.133], [-2.542, 5.252, 18.026], [-3.866, 8.489, 17.926], [-9.25, 6.07, 18.08], [-5.287, 4.04, 17.991], [2.116, 5.625, 19.543], [-3.245, 3.117, 19.5], [-5.87, 9.418, 19.44], [0.772, 1.268, 19.522], [-0.504, 4.322, 19.535], [-1.886, 7.519, 19.374], [-7.282, 4.973, 19.412], [-8.538, 8.172, 19.569], [-4.546, 6.204, 19.427], [1.534, 3.451, 21.02], [0.105, 6.645, 20.92], [-6.6, 7.038, 20.859], [-7.913, 10.387, 20.921], [-1.249, 2.246, 20.949], [-2.47, 5.345, 20.846], [-3.901, 8.366, 20.79], [-9.301, 5.908, 20.911], [-5.268, 4.029, 20.822]]}}, {"contact_face": "(001)", "contact_strains_percent": [-0.6, -1.6], "area_angstrom2": 113.9, "formula": "Ge124Pd69Zn56", "electron_barrier_eV": 0.57, "hole_barrier_eV": 0.08, "interface_energy_J_per_m2": 0.93, "rough_electron_barriers_at_the_semiconductors_upper_and_lower_faces_from_the_field_in_its_middle_eV": [0.7, 0.45], "k_mesh": [6, 2, 1], "largest_force_eV_per_angstrom": 0.055, "relaxation_settled": true, "thickest_mixed_layer_angstrom": 0.0, "contact_atoms": 125, "contact_atoms_over_3.6_angstrom_from_the_semiconductors": 83, "structure_from_the_learned_potential": {"lattice_angstrom": [[0.0, 5.676, 0.0], [-20.067, 0.0, 0.0], [-3.479, -1.7, 40.238]], "species": ["Zn", "Zn", "Zn", "Zn", "Zn", "Zn", "Zn", "Zn", "Zn", "Zn", "Zn", "Zn", "Zn", "Zn", "Pd", "Pd", "Pd", "Pd", "Pd", "Pd", "Pd", "Pd", "Pd", "Pd", "Pd", "Pd", "Pd", "Ge", "Ge", "Ge", "Ge", "Ge", "Ge", "Ge", "Ge", "Ge", "Ge", "Ge", "Ge", "Ge", "Ge", "Ge", "Ge", "Ge", "Ge", "Ge", "Ge", "Ge", "Ge", "Ge", "Ge", "Ge", "Ge", "Ge", "Ge", "Ge", "Ge", "Ge", "Ge", "Ge", "Ge", "Ge", "Ge", "Ge", "Ge", "Ge", "Ge", "Ge", "Ge", "Ge", "Ge", "Ge", "Ge", "Ge", "Ge", "Ge", "Ge", "Ge", "Ge", "Ge", "Ge", "Ge", "Ge", "Ge", "Ge", "Ge", "Ge", "Ge", "Ge", "Ge", "Ge", "Ge", "Ge", "Ge", "Ge", "Ge", "Ge", "Ge", "Ge", "Ge", "Ge", "Ge", "Ge", "Ge", "Ge", "Ge", "Ge", "Ge", "Ge", "Ge", "Ge", "Ge", "Ge", "Ge", "Ge", "Ge", "Ge", "Ge", "Ge", "Ge", "Ge", "Ge", "Ge", "Ge", "Ge", "Ge", "Ge", "Ge", "Ge", "Ge", "Ge", "Ge", "Ge", "Ge", "Ge", "Ge", "Ge", "Ge", "Ge", "Ge", "Ge", "Ge", "Ge", "Ge", "Ge", "Ge", "Ge", "Ge", "Ge", "Ge", "Ge", "Pd", "Pd", "Pd", "Pd", "Pd", "Pd", "Pd", "Pd", "Pd", "Pd", "Pd", "Pd", "Pd", "Pd", "Zn", "Zn", "Zn", "Zn", "Zn", "Zn", "Zn", "Zn", "Zn", "Zn", "Zn", "Zn", "Zn", "Zn", "Pd", "Pd", "Pd", "Pd", "Pd", "Pd", "Pd", "Pd", "Pd", "Pd", "Pd", "Pd", "Pd", "Pd", "Zn", "Zn", "Zn", "Zn", "Zn", "Zn", "Zn", "Zn", "Zn", "Zn", "Zn", "Zn", "Zn", "Zn", "Pd", "Pd", "Pd", "Pd", "Pd", "Pd", "Pd", "Pd", "Pd", "Pd", "Pd", "Pd", "Pd", "Pd", "Zn", "Zn", "Zn", "Zn", "Zn", "Zn", "Zn", "Zn", "Zn", "Zn", "Zn", "Zn", "Zn", "Zn", "Pd", "Pd", "Pd", "Pd", "Pd", "Pd", "Pd", "Pd", "Pd", "Pd", "Pd", "Pd", "Pd", "Pd"], "cartesian_positions_angstrom": [[-11.757, 5.096, -15.636], [-0.246, 5.09, -15.639], [-6.002, 2.207, -15.63], [-14.702, 2.272, -15.626], [-17.389, 2.276, -15.631], [-17.411, 5.086, -15.62], [-8.889, 5.079, -15.592], [-3.108, 2.242, -15.595], [-8.904, 2.238, -15.59], [-3.123, 5.076, -15.595], [-14.679, 5.084, -15.611], [-11.743, 2.265, -15.573], [-0.26, 2.277, -15.576], [-6.002, 5.097, -15.563], [-18.853, 0.877, -13.984], [-13.232, 0.871, -13.982], [-13.298, 3.692, -13.94], [-1.649, 0.804, -13.836], [-18.764, 3.705, -13.916], [-10.36, 0.801, -13.821], [-4.549, 0.826, -13.814], [-7.458, 0.824, -13.814], [-16.042, 0.761, -13.818], [-4.602, 3.631, -13.865], [-7.409, 3.631, -13.873], [-10.39, 3.681, -13.805], [-1.614, 3.683, -13.801], [-11.95, 5.08, -12.428], [-0.068, 5.091, -12.424], [-14.596, 2.294, -12.364], [-16.071, 4.442, -12.356], [-17.5, 2.267, -12.352], [-6.008, 2.232, -12.306], [-3.283, 4.989, -12.297], [-8.723, 4.986, -12.296], [-2.88, 2.256, -12.255], [-9.125, 2.261, -12.249], [-14.124, 1.403, -10.082], [-12.009, 0.133, -10.088], [-0.028, 0.134, -10.082], [-16.055, 5.522, -10.052], [-6.016, 1.286, -10.048], [-17.981, 1.402, -10.067], [-9.949, 1.532, -9.979], [-2.086, 1.53, -9.974], [-3.938, 5.61, -9.965], [-8.094, 5.613, -9.962], [-12.062, 4.312, -8.089], [-20.043, 4.312, -8.086], [-14.05, 2.828, -8.062], [-6.018, 2.768, -8.064], [-18.054, 2.833, -8.056], [-16.051, 4.221, -8.0], [-10.056, 2.901, -7.98], [-4.028, 4.203, -7.987], [-8.01, 4.201, -7.987], [-1.983, 2.902, -7.978], [-14.047, 1.419, -6.02], [-10.033, 1.419, -6.02], [-6.02, 1.419, -6.02], [-2.007, 1.419, -6.02], [-18.06, 1.419, -6.02], [-12.04, 0.0, -6.02], [-8.027, 0.0, -6.02], [-4.013, 0.0, -6.02], [0.0, 0.0, -6.02], [-16.053, 0.0, -6.02], [-12.04, 4.257, -4.013], [-8.027, 4.257, -4.013], [-4.013, 4.257, -4.013], [0.0, 4.257, -4.013], [-16.053, 4.257, -4.013], [-10.033, 2.838, -4.013], [-6.02, 2.838, -4.013], [-2.007, 2.838, -4.013], [-18.06, 2.838, -4.013], [-14.047, 2.838, -4.013], [-10.033, 1.419, -2.007], [-6.02, 1.419, -2.007], [-2.007, 1.419, -2.007], [-18.06, 1.419, -2.007], [-14.047, 1.419, -2.007], [-8.027, 0.0, -2.007], [-4.013, 0.0, -2.007], [0.0, 0.0, -2.007], [-16.053, 0.0, -2.007], [-12.04, 0.0, -2.007], [-8.027, 4.257, 0.0], [-4.013, 4.257, 0.0], [0.0, 4.257, 0.0], [-16.053, 4.257, 0.0], [-12.04, 4.257, 0.0], [-6.02, 2.838, 0.0], [-2.007, 2.838, 0.0], [-18.06, 2.838, 0.0], [-14.047, 2.838, 0.0], [-10.033, 2.838, 0.0], [-6.02, 1.419, 2.007], [-2.007, 1.419, 2.007], [-18.06, 1.419, 2.007], [-14.047, 1.419, 2.007], [-10.033, 1.419, 2.007], [-4.013, 0.0, 2.007], [0.0, 0.0, 2.007], [-16.053, 0.0, 2.007], [-12.04, 0.0, 2.007], [-8.027, 0.0, 2.007], [-4.013, 4.257, 4.013], [0.0, 4.257, 4.013], [-16.053, 4.257, 4.013], [-12.04, 4.257, 4.013], [-8.027, 4.257, 4.013], [-2.007, 2.838, 4.013], [-18.06, 2.838, 4.013], [-14.047, 2.838, 4.013], [-10.033, 2.838, 4.013], [-6.02, 2.838, 4.013], [-2.007, 1.419, 6.02], [-18.06, 1.419, 6.02], [-14.047, 1.419, 6.02], [-10.033, 1.419, 6.02], [-6.02, 1.419, 6.02], [0.0, 0.0, 6.02], [-16.053, 0.0, 6.02], [-12.04, 0.0, 6.02], [-8.027, 0.0, 6.02], [-4.013, 0.0, 6.02], [-10.086, 2.936, 7.92], [-5.974, 2.933, 7.927], [-20.035, 4.196, 8.009], [-16.088, 4.196, 8.009], [-2.035, 2.837, 8.035], [-14.025, 2.834, 8.038], [-8.03, 4.288, 8.046], [-12.077, 4.368, 8.152], [-18.061, 2.708, 8.168], [-3.984, 4.369, 8.158], [-10.077, 1.456, 9.831], [-5.983, 1.458, 9.847], [-16.051, 5.558, 10.078], [-20.076, 5.558, 10.08], [-1.982, 1.41, 10.089], [-14.08, 1.413, 10.099], [-8.03, 0.09, 10.06], [-12.025, 5.65, 10.426], [-18.065, 1.389, 10.447], [-4.036, 5.646, 10.445], [-15.192, 3.422, 11.322], [-0.91, 3.426, 11.32], [-6.458, 3.247, 11.441], [-9.659, 3.244, 11.441], [-8.058, 4.835, 12.375], [-13.753, 4.881, 12.683], [-19.456, 1.998, 12.633], [-16.719, 2.001, 12.635], [-2.361, 4.881, 12.668], [-16.677, 4.899, 12.642], [-19.495, 4.896, 12.642], [-11.03, 4.828, 12.638], [-5.086, 4.825, 12.648], [-2.346, 1.974, 12.721], [-13.76, 1.975, 12.73], [-8.058, 1.929, 12.908], [-5.126, 1.891, 12.945], [-10.984, 1.894, 12.956], [-18.087, 3.447, 14.345], [-15.242, 0.577, 14.37], [-0.868, 0.576, 14.365], [-15.235, 3.435, 14.373], [-0.874, 3.434, 14.369], [-12.4, 3.431, 14.431], [-3.707, 3.428, 14.427], [-9.508, 3.432, 14.442], [-6.608, 3.43, 14.437], [-9.495, 0.431, 14.436], [-6.62, 0.434, 14.432], [-18.086, 0.565, 14.413], [-3.688, 0.512, 14.515], [-12.418, 0.509, 14.52], [-5.172, 4.787, 16.157], [-2.274, 4.806, 16.164], [-19.515, 4.826, 16.105], [-16.656, 4.825, 16.11], [-13.829, 4.805, 16.168], [-10.939, 4.785, 16.171], [-8.055, 4.774, 16.166], [-5.185, 1.957, 16.121], [-2.282, 1.987, 16.116], [-19.51, 2.001, 16.072], [-16.661, 2.001, 16.073], [-13.821, 1.986, 16.118], [-10.928, 1.956, 16.132], [-8.057, 1.944, 16.099], [-6.622, 0.548, 17.833], [-3.742, 0.561, 17.818], [-0.851, 0.577, 17.825], [-18.088, 0.579, 17.806], [-15.243, 0.574, 17.826], [-12.375, 0.558, 17.835], [-9.487, 0.547, 17.836], [-6.622, 3.361, 17.841], [-3.743, 3.374, 17.824], [-0.849, 3.387, 17.836], [-18.088, 3.399, 17.813], [-15.244, 3.387, 17.838], [-12.374, 3.373, 17.842], [-9.488, 3.36, 17.844], [-5.18, 4.801, 19.526], [-2.316, 4.812, 19.505], [-19.507, 4.82, 19.533], [-16.654, 4.819, 19.525], [-13.798, 4.809, 19.543], [-10.925, 4.798, 19.535], [-8.055, 4.794, 19.546], [-5.181, 1.961, 19.534], [-2.314, 1.972, 19.522], [-19.508, 1.98, 19.56], [-16.658, 1.978, 19.534], [-13.797, 1.969, 19.55], [-10.925, 1.958, 19.539], [-8.054, 1.955, 19.549], [-6.613, 0.544, 21.242], [-3.743, 0.552, 21.234], [-0.902, 0.55, 21.216], [-18.067, 0.553, 21.231], [-15.232, 0.559, 21.249], [-12.352, 0.548, 21.245], [-9.491, 0.542, 21.254], [-6.611, 3.379, 21.239], [-3.741, 3.388, 21.234], [-0.905, 3.406, 21.217], [-18.064, 3.406, 21.232], [-15.234, 3.389, 21.249], [-12.354, 3.382, 21.243], [-9.491, 3.374, 21.252], [-5.176, 4.804, 22.95], [-2.316, 4.819, 22.938], [-19.521, 4.814, 22.915], [-16.655, 4.819, 22.95], [-13.791, 4.806, 22.945], [-10.928, 4.793, 22.954], [-8.041, 4.792, 22.945], [-5.174, 1.968, 22.943], [-2.297, 1.97, 22.96], [-19.521, 1.981, 22.874], [-16.675, 1.971, 22.984], [-13.793, 1.969, 22.948], [-10.922, 1.959, 22.976], [-8.046, 1.958, 22.968]]}, "structure_relaxed_in_r2scan": {"lattice_angstrom": [[0.0, 5.676, 0.0], [-20.067, 0.0, 0.0], [-3.474, -1.688, 40.176]], "species": ["Zn", "Zn", "Zn", "Zn", "Zn", "Zn", "Zn", "Zn", "Zn", "Zn", "Zn", "Zn", "Zn", "Zn", "Pd", "Pd", "Pd", "Pd", "Pd", "Pd", "Pd", "Pd", "Pd", "Pd", "Pd", "Pd", "Pd", "Ge", "Ge", "Ge", "Ge", "Ge", "Ge", "Ge", "Ge", "Ge", "Ge", "Ge", "Ge", "Ge", "Ge", "Ge", "Ge", "Ge", "Ge", "Ge", "Ge", "Ge", "Ge", "Ge", "Ge", "Ge", "Ge", "Ge", "Ge", "Ge", "Ge", "Ge", "Ge", "Ge", "Ge", "Ge", "Ge", "Ge", "Ge", "Ge", "Ge", "Ge", "Ge", "Ge", "Ge", "Ge", "Ge", "Ge", "Ge", "Ge", "Ge", "Ge", "Ge", "Ge", "Ge", "Ge", "Ge", "Ge", "Ge", "Ge", "Ge", "Ge", "Ge", "Ge", "Ge", "Ge", "Ge", "Ge", "Ge", "Ge", "Ge", "Ge", "Ge", "Ge", "Ge", "Ge", "Ge", "Ge", "Ge", "Ge", "Ge", "Ge", "Ge", "Ge", "Ge", "Ge", "Ge", "Ge", "Ge", "Ge", "Ge", "Ge", "Ge", "Ge", "Ge", "Ge", "Ge", "Ge", "Ge", "Ge", "Ge", "Ge", "Ge", "Ge", "Ge", "Ge", "Ge", "Ge", "Ge", "Ge", "Ge", "Ge", "Ge", "Ge", "Ge", "Ge", "Ge", "Ge", "Ge", "Ge", "Ge", "Ge", "Ge", "Ge", "Ge", "Pd", "Pd", "Pd", "Pd", "Pd", "Pd", "Pd", "Pd", "Pd", "Pd", "Pd", "Pd", "Pd", "Pd", "Zn", "Zn", "Zn", "Zn", "Zn", "Zn", "Zn", "Zn", "Zn", "Zn", "Zn", "Zn", "Zn", "Zn", "Pd", "Pd", "Pd", "Pd", "Pd", "Pd", "Pd", "Pd", "Pd", "Pd", "Pd", "Pd", "Pd", "Pd", "Zn", "Zn", "Zn", "Zn", "Zn", "Zn", "Zn", "Zn", "Zn", "Zn", "Zn", "Zn", "Zn", "Zn", "Pd", "Pd", "Pd", "Pd", "Pd", "Pd", "Pd", "Pd", "Pd", "Pd", "Pd", "Pd", "Pd", "Pd", "Zn", "Zn", "Zn", "Zn", "Zn", "Zn", "Zn", "Zn", "Zn", "Zn", "Zn", "Zn", "Zn", "Zn", "Pd", "Pd", "Pd", "Pd", "Pd", "Pd", "Pd", "Pd", "Pd", "Pd", "Pd", "Pd", "Pd", "Pd"], "cartesian_positions_angstrom": [[-11.765, 5.084, -15.613], [-0.257, 5.084, -15.616], [-6.007, 2.203, -15.622], [-14.688, 2.273, -15.616], [-17.413, 2.274, -15.616], [-17.419, 5.074, -15.595], [-8.871, 5.062, -15.585], [-3.119, 2.24, -15.594], [-8.897, 2.236, -15.586], [-3.138, 5.056, -15.595], [-14.68, 5.068, -15.585], [-11.744, 2.27, -15.536], [-0.276, 2.274, -15.547], [-6.008, 5.069, -15.532], [-18.888, 0.879, -13.958], [-13.213, 0.873, -13.96], [-13.313, 3.688, -13.903], [-1.705, 0.8, -13.796], [-18.766, 3.706, -13.891], [-10.322, 0.8, -13.794], [-4.55, 0.804, -13.816], [-7.466, 0.809, -13.799], [-16.049, 0.778, -13.849], [-4.594, 3.611, -13.843], [-7.42, 3.606, -13.84], [-10.373, 3.689, -13.813], [-1.635, 3.682, -13.809], [-11.938, 5.068, -12.417], [-0.094, 5.073, -12.409], [-14.631, 2.278, -12.338], [-16.048, 4.454, -12.347], [-17.461, 2.275, -12.338], [-5.996, 2.216, -12.297], [-3.254, 4.973, -12.259], [-8.763, 4.972, -12.257], [-2.928, 2.311, -12.19], [-9.09, 2.307, -12.198], [-14.124, 1.407, -10.063], [-12.017, 0.115, -10.071], [-0.015, 0.119, -10.065], [-16.051, 5.543, -10.052], [-6.01, 1.294, -10.033], [-17.973, 1.41, -10.061], [-9.959, 1.519, -9.973], [-2.069, 1.521, -9.965], [-3.93, 5.623, -9.955], [-8.094, 5.625, -9.957], [-12.062, 4.305, -8.071], [-20.041, 4.306, -8.07], [-14.051, 2.832, -8.052], [-6.016, 2.773, -8.049], [-18.051, 2.835, -8.051], [-16.051, 4.234, -8.006], [-10.055, 2.898, -7.982], [-4.022, 4.202, -7.988], [-8.01, 4.202, -7.99], [-1.98, 2.899, -7.977], [-14.047, 1.419, -6.02], [-10.033, 1.419, -6.02], [-6.02, 1.419, -6.02], [-2.007, 1.419, -6.02], [-18.06, 1.419, -6.02], [-12.04, 0.0, -6.02], [-8.027, 0.0, -6.02], [-4.013, 0.0, -6.02], [0.0, 0.0, -6.02], [-16.053, 0.0, -6.02], [-12.04, 4.257, -4.013], [-8.027, 4.257, -4.013], [-4.013, 4.257, -4.013], [0.0, 4.257, -4.013], [-16.053, 4.257, -4.013], [-10.033, 2.838, -4.013], [-6.02, 2.838, -4.013], [-2.007, 2.838, -4.013], [-18.06, 2.838, -4.013], [-14.047, 2.838, -4.013], [-10.033, 1.419, -2.007], [-6.02, 1.419, -2.007], [-2.007, 1.419, -2.007], [-18.06, 1.419, -2.007], [-14.047, 1.419, -2.007], [-8.027, 0.0, -2.007], [-4.013, 0.0, -2.007], [0.0, 0.0, -2.007], [-16.053, 0.0, -2.007], [-12.04, 0.0, -2.007], [-8.027, 4.257, 0.0], [-4.013, 4.257, 0.0], [0.0, 4.257, 0.0], [-16.053, 4.257, 0.0], [-12.04, 4.257, 0.0], [-6.02, 2.838, 0.0], [-2.007, 2.838, 0.0], [-18.06, 2.838, 0.0], [-14.047, 2.838, 0.0], [-10.033, 2.838, 0.0], [-6.02, 1.419, 2.007], [-2.007, 1.419, 2.007], [-18.06, 1.419, 2.007], [-14.047, 1.419, 2.007], [-10.033, 1.419, 2.007], [-4.013, 0.0, 2.007], [0.0, 0.0, 2.007], [-16.053, 0.0, 2.007], [-12.04, 0.0, 2.007], [-8.027, 0.0, 2.007], [-4.013, 4.257, 4.013], [0.0, 4.257, 4.013], [-16.053, 4.257, 4.013], [-12.04, 4.257, 4.013], [-8.027, 4.257, 4.013], [-2.007, 2.838, 4.013], [-18.06, 2.838, 4.013], [-14.047, 2.838, 4.013], [-10.033, 2.838, 4.013], [-6.02, 2.838, 4.013], [-2.007, 1.419, 6.02], [-18.06, 1.419, 6.02], [-14.047, 1.419, 6.02], [-10.033, 1.419, 6.02], [-6.02, 1.419, 6.02], [0.0, 0.0, 6.02], [-16.053, 0.0, 6.02], [-12.04, 0.0, 6.02], [-8.027, 0.0, 6.02], [-4.013, 0.0, 6.02], [-10.084, 2.925, 7.932], [-5.976, 2.92, 7.944], [-20.032, 4.184, 8.006], [-16.096, 4.185, 8.011], [-2.04, 2.853, 8.02], [-14.022, 2.849, 8.021], [-8.03, 4.283, 8.04], [-12.076, 4.372, 8.163], [-18.064, 2.692, 8.174], [-3.987, 4.375, 8.168], [-10.085, 1.436, 9.86], [-5.984, 1.431, 9.885], [-16.037, 5.56, 10.087], [-20.099, 5.553, 10.079], [-1.969, 1.413, 10.06], [-14.097, 1.415, 10.065], [-8.037, 0.062, 10.069], [-12.055, 5.667, 10.452], [-18.074, 1.332, 10.442], [-4.009, 5.661, 10.471], [-15.179, 3.404, 11.327], [-0.916, 3.419, 11.323], [-6.48, 3.286, 11.45], [-9.639, 3.274, 11.447], [-8.064, 4.853, 12.442], [-13.742, 4.905, 12.625], [-19.454, 1.971, 12.6], [-16.708, 1.97, 12.608], [-2.364, 4.9, 12.633], [-16.651, 4.888, 12.638], [-19.51, 4.889, 12.636], [-11.023, 4.838, 12.654], [-5.085, 4.834, 12.668], [-2.343, 1.972, 12.705], [-13.756, 1.975, 12.726], [-8.056, 1.941, 12.908], [-5.13, 1.885, 12.893], [-10.976, 1.891, 12.917], [-18.088, 3.425, 14.302], [-15.231, 0.574, 14.358], [-0.866, 0.579, 14.352], [-15.224, 3.426, 14.361], [-0.872, 3.42, 14.352], [-12.4, 3.428, 14.397], [-3.704, 3.415, 14.39], [-9.508, 3.427, 14.443], [-6.6, 3.425, 14.439], [-9.493, 0.44, 14.442], [-6.617, 0.442, 14.437], [-18.087, 0.555, 14.4], [-3.69, 0.528, 14.505], [-12.414, 0.518, 14.512], [-5.156, 4.785, 16.138], [-2.275, 4.801, 16.125], [-19.512, 4.816, 16.082], [-16.656, 4.818, 16.081], [-13.828, 4.802, 16.15], [-10.946, 4.784, 16.15], [-8.053, 4.772, 16.162], [-5.183, 1.96, 16.108], [-2.284, 1.988, 16.111], [-19.507, 1.998, 16.067], [-16.664, 1.998, 16.059], [-13.816, 1.988, 16.113], [-10.926, 1.961, 16.128], [-8.055, 1.943, 16.116], [-6.609, 0.541, 17.812], [-3.736, 0.564, 17.799], [-0.852, 0.569, 17.797], [-18.088, 0.567, 17.781], [-15.244, 0.576, 17.801], [-12.373, 0.558, 17.817], [-9.493, 0.54, 17.817], [-6.608, 3.368, 17.819], [-3.739, 3.37, 17.809], [-0.854, 3.389, 17.813], [-18.087, 3.403, 17.794], [-15.246, 3.381, 17.819], [-12.375, 3.373, 17.824], [-9.492, 3.365, 17.826], [-5.171, 4.806, 19.499], [-2.316, 4.815, 19.471], [-19.511, 4.819, 19.507], [-16.65, 4.823, 19.49], [-13.802, 4.81, 19.51], [-10.932, 4.798, 19.498], [-8.049, 4.794, 19.507], [-5.179, 1.963, 19.505], [-2.309, 1.971, 19.515], [-19.507, 1.979, 19.513], [-16.66, 1.978, 19.518], [-13.797, 1.968, 19.524], [-10.926, 1.96, 19.517], [-8.052, 1.954, 19.506], [-6.609, 0.541, 21.202], [-3.744, 0.555, 21.207], [-0.899, 0.542, 21.186], [-18.073, 0.547, 21.196], [-15.228, 0.556, 21.223], [-12.354, 0.544, 21.214], [-9.489, 0.531, 21.203], [-6.606, 3.381, 21.198], [-3.741, 3.392, 21.204], [-0.904, 3.418, 21.181], [-18.066, 3.415, 21.199], [-15.23, 3.397, 21.216], [-12.359, 3.385, 21.21], [-9.488, 3.382, 21.206], [-5.177, 4.808, 22.916], [-2.322, 4.823, 22.91], [-19.519, 4.816, 22.894], [-16.65, 4.824, 22.924], [-13.79, 4.808, 22.92], [-10.92, 4.791, 22.918], [-8.045, 4.791, 22.913], [-5.173, 1.971, 22.907], [-2.3, 1.981, 22.924], [-19.525, 1.983, 22.822], [-16.672, 1.977, 22.933], [-13.791, 1.974, 22.916], [-10.915, 1.958, 22.917], [-8.054, 1.958, 22.9]]}}, {"contact_face": "(100)", "contact_strains_percent": [6.3, -5.0], "area_angstrom2": 68.3, "formula": "Ge78Pd35Zn28", "electron_barrier_eV": 0.49, "hole_barrier_eV": 0.16, "interface_energy_J_per_m2": 0.6, "k_mesh": [4, 4, 1], "largest_force_eV_per_angstrom": 0.035, "relaxation_settled": true, "thickest_mixed_layer_angstrom": 0.0, "contact_atoms": 63, "contact_atoms_over_3.6_angstrom_from_the_semiconductors": 35, "structure_from_the_learned_potential": {"lattice_angstrom": [[4.013, 5.676, 0.0], [-8.027, 5.676, 0.0], [2.873, -4.063, 39.37]], "species": ["Pd", "Pd", "Pd", "Pd", "Pd", "Pd", "Pd", "Zn", "Zn", "Zn", "Zn", "Zn", "Zn", "Zn", "Pd", "Pd", "Pd", "Pd", "Pd", "Pd", "Pd", "Ge", "Ge", "Ge", "Ge", "Ge", "Ge", "Ge", "Ge", "Ge", "Ge", "Ge", "Ge", "Ge", "Ge", "Ge", "Ge", "Ge", "Ge", "Ge", "Ge", "Ge", "Ge", "Ge", "Ge", "Ge", "Ge", "Ge", "Ge", "Ge", "Ge", "Ge", "Ge", "Ge", "Ge", "Ge", "Ge", "Ge", "Ge", "Ge", "Ge", "Ge", "Ge", "Ge", "Ge", "Ge", "Ge", "Ge", "Ge", "Ge", "Ge", "Ge", "Ge", "Ge", "Ge", "Ge", "Ge", "Ge", "Ge", "Ge", "Ge", "Ge", "Ge", "Ge", "Ge", "Ge", "Ge", "Ge", "Ge", "Ge", "Ge", "Ge", "Ge", "Ge", "Ge", "Ge", "Ge", "Ge", "Ge", "Pd", "Pd", "Pd", "Pd", "Pd", "Pd", "Pd", "Zn", "Zn", "Zn", "Zn", "Zn", "Zn", "Zn", "Pd", "Pd", "Pd", "Pd", "Pd", "Pd", "Pd", "Zn", "Zn", "Zn", "Zn", "Zn", "Zn", "Zn", "Pd", "Pd", "Pd", "Pd", "Pd", "Pd", "Pd", "Zn", "Zn", "Zn", "Zn", "Zn", "Zn", "Zn"], "cartesian_positions_angstrom": [[-7.02, 6.391, -16.826], [-4.164, 7.956, -16.779], [2.164, 4.832, -16.77], [-2.418, 5.544, -16.743], [0.419, 7.244, -16.738], [-5.292, 4.012, -16.727], [-0.727, 3.097, -16.713], [-3.666, 10.023, -15.396], [1.667, 2.762, -15.397], [-1.91, 7.636, -15.362], [-0.094, 5.15, -15.355], [-3.01, 3.556, -15.196], [-4.615, 5.986, -15.154], [-1.392, 1.121, -15.139], [-7.009, 6.389, -14.02], [-2.23, 5.62, -13.758], [0.218, 7.167, -13.757], [-5.527, 3.988, -13.716], [-0.468, 3.115, -13.708], [-4.089, 8.119, -13.673], [2.075, 4.667, -13.665], [-3.718, 10.331, -12.437], [1.721, 2.448, -12.432], [-0.057, 5.115, -12.365], [-1.966, 7.671, -12.367], [-2.256, 2.567, -12.129], [-3.743, 4.518, -12.124], [-3.953, 11.273, -10.112], [-6.072, 7.174, -10.113], [2.052, 7.026, -10.021], [-4.047, 5.748, -10.022], [-0.004, 5.68, -9.974], [-1.999, 7.106, -9.976], [-2.006, 2.819, -8.044], [-6.019, 8.508, -8.048], [-4.013, 9.939, -8.048], [-4.009, 4.279, -8.046], [-2.002, 8.55, -8.011], [-0.001, 4.225, -8.016], [-2.007, 7.095, -6.02], [-6.02, 7.095, -6.02], [2.007, 7.095, -6.02], [-4.013, 5.676, -6.02], [-8.027, 5.676, -6.02], [0.0, 5.676, -6.02], [-4.013, 4.257, -4.013], [-4.013, 9.932, -4.013], [0.0, 4.257, -4.013], [-2.007, 8.514, -4.013], [-6.02, 8.514, -4.013], [-2.007, 2.838, -4.013], [-2.007, 7.095, -2.007], [-6.02, 7.095, -2.007], [2.007, 7.095, -2.007], [-4.013, 5.676, -2.007], [-8.027, 5.676, -2.007], [0.0, 5.676, -2.007], [-4.013, 4.257, 0.0], [-4.013, 9.932, 0.0], [0.0, 4.257, 0.0], [-2.007, 8.514, 0.0], [-6.02, 8.514, 0.0], [-2.007, 2.838, 0.0], [-2.007, 7.095, 2.007], [-6.02, 7.095, 2.007], [2.007, 7.095, 2.007], [-4.013, 5.676, 2.007], [-8.027, 5.676, 2.007], [0.0, 5.676, 2.007], [-4.013, 4.257, 4.013], [-4.013, 9.932, 4.013], [0.0, 4.257, 4.013], [-2.007, 8.514, 4.013], [-6.02, 8.514, 4.013], [-2.007, 2.838, 4.013], [-2.007, 7.095, 6.02], [-6.02, 7.095, 6.02], [2.007, 7.095, 6.02], [-4.013, 5.676, 6.02], [-8.027, 5.676, 6.02], [0.0, 5.676, 6.02], [-4.019, 9.899, 8.015], [-2.005, 2.873, 8.011], [0.001, 4.277, 8.045], [-4.017, 4.261, 8.047], [-6.022, 8.492, 8.045], [-2.01, 8.507, 8.047], [4.004, 5.675, 9.976], [-2.003, 1.425, 9.974], [-0.039, 5.745, 10.02], [-5.979, 7.02, 10.02], [-2.064, 7.17, 10.108], [-3.958, 5.592, 10.112], [0.265, 4.518, 12.123], [1.748, 2.564, 12.127], [-4.069, 10.784, 12.365], [-1.967, 1.989, 12.366], [-2.297, 8.125, 12.426], [-3.719, 4.654, 12.437], [-5.953, 4.664, 13.667], [-0.078, 8.116, 13.673], [-4.489, 8.784, 13.709], [-1.514, 3.98, 13.717], [1.785, 5.611, 13.757], [0.222, 1.483, 13.761], [-2.987, 6.388, 14.014], [-5.402, 6.791, 15.137], [-0.598, 5.98, 15.146], [1.004, 3.546, 15.19], [-4.108, 10.816, 15.356], [-1.909, 1.95, 15.355], [-3.666, 4.35, 15.39], [-2.352, 8.438, 15.393], [-4.743, 8.764, 16.719], [-1.277, 4.003, 16.715], [0.422, 1.556, 16.739], [1.596, 5.532, 16.737], [-5.861, 4.829, 16.772], [-0.152, 7.954, 16.765], [-3.0, 6.391, 16.822], [1.008, 3.545, 18.218], [-1.853, 1.926, 18.188], [-0.705, 5.965, 18.232], [-3.574, 4.344, 18.226], [-2.437, 8.443, 18.228], [-5.299, 6.808, 18.242], [-4.154, 10.837, 18.201], [-1.286, 3.938, 19.665], [-0.136, 8.002, 19.673], [-3.003, 6.394, 19.691], [-5.868, 4.78, 19.7], [-4.73, 8.822, 19.69], [0.436, 1.52, 19.683], [1.59, 5.57, 19.676], [1.016, 3.554, 21.163], [-1.851, 1.909, 21.124], [-0.703, 5.954, 21.135], [-3.579, 4.377, 21.139], [-2.43, 8.43, 21.132], [-5.299, 6.79, 21.179], [-4.149, 10.846, 21.148]]}, "structure_relaxed_in_r2scan": {"lattice_angstrom": [[4.013, 5.676, 0.0], [-8.027, 5.676, 0.0], [2.868, -4.063, 39.269]], "species": ["Pd", "Pd", "Pd", "Pd", "Pd", "Pd", "Pd", "Zn", "Zn", "Zn", "Zn", "Zn", "Zn", "Zn", "Pd", "Pd", "Pd", "Pd", "Pd", "Pd", "Pd", "Ge", "Ge", "Ge", "Ge", "Ge", "Ge", "Ge", "Ge", "Ge", "Ge", "Ge", "Ge", "Ge", "Ge", "Ge", "Ge", "Ge", "Ge", "Ge", "Ge", "Ge", "Ge", "Ge", "Ge", "Ge", "Ge", "Ge", "Ge", "Ge", "Ge", "Ge", "Ge", "Ge", "Ge", "Ge", "Ge", "Ge", "Ge", "Ge", "Ge", "Ge", "Ge", "Ge", "Ge", "Ge", "Ge", "Ge", "Ge", "Ge", "Ge", "Ge", "Ge", "Ge", "Ge", "Ge", "Ge", "Ge", "Ge", "Ge", "Ge", "Ge", "Ge", "Ge", "Ge", "Ge", "Ge", "Ge", "Ge", "Ge", "Ge", "Ge", "Ge", "Ge", "Ge", "Ge", "Ge", "Ge", "Ge", "Pd", "Pd", "Pd", "Pd", "Pd", "Pd", "Pd", "Zn", "Zn", "Zn", "Zn", "Zn", "Zn", "Zn", "Pd", "Pd", "Pd", "Pd", "Pd", "Pd", "Pd", "Zn", "Zn", "Zn", "Zn", "Zn", "Zn", "Zn", "Pd", "Pd", "Pd", "Pd", "Pd", "Pd", "Pd", "Zn", "Zn", "Zn", "Zn", "Zn", "Zn", "Zn"], "cartesian_positions_angstrom": [[-7.031, 6.39, -16.806], [-4.168, 7.948, -16.735], [2.16, 4.826, -16.723], [-2.418, 5.538, -16.707], [0.421, 7.254, -16.706], [-5.299, 4.022, -16.686], [-0.718, 3.085, -16.678], [-3.672, 10.017, -15.369], [1.668, 2.757, -15.367], [-1.912, 7.635, -15.332], [-0.092, 5.153, -15.333], [-3.014, 3.556, -15.144], [-4.603, 5.985, -15.098], [-1.415, 1.117, -15.09], [-7.02, 6.388, -14.034], [-2.22, 5.604, -13.74], [0.205, 7.177, -13.739], [-5.515, 3.992, -13.712], [-0.501, 3.113, -13.716], [-4.072, 8.11, -13.669], [2.063, 4.667, -13.666], [-3.736, 10.347, -12.45], [1.73, 2.429, -12.448], [-0.046, 5.096, -12.356], [-1.97, 7.682, -12.352], [-2.274, 2.587, -12.092], [-3.745, 4.509, -12.087], [-3.951, 11.257, -10.104], [-6.082, 7.185, -10.107], [2.058, 7.015, -10.008], [-4.063, 5.755, -10.004], [-0.01, 5.676, -9.961], [-1.996, 7.096, -9.96], [-2.008, 2.819, -8.037], [-6.021, 8.512, -8.036], [-4.012, 9.932, -8.034], [-4.011, 4.275, -8.036], [-2.006, 8.55, -7.999], [-0.0, 4.221, -8.001], [-2.007, 7.095, -6.02], [-6.02, 7.095, -6.02], [2.007, 7.095, -6.02], [-4.013, 5.676, -6.02], [-8.027, 5.676, -6.02], [0.0, 5.676, -6.02], [-4.013, 4.257, -4.013], [-4.013, 9.932, -4.013], [0.0, 4.257, -4.013], [-2.007, 8.514, -4.013], [-6.02, 8.514, -4.013], [-2.007, 2.838, -4.013], [-2.007, 7.095, -2.007], [-6.02, 7.095, -2.007], [2.007, 7.095, -2.007], [-4.013, 5.676, -2.007], [-8.027, 5.676, -2.007], [0.0, 5.676, -2.007], [-4.013, 4.257, 0.0], [-4.013, 9.932, 0.0], [0.0, 4.257, 0.0], [-2.007, 8.514, 0.0], [-6.02, 8.514, 0.0], [-2.007, 2.838, 0.0], [-2.007, 7.095, 2.007], [-6.02, 7.095, 2.007], [2.007, 7.095, 2.007], [-4.013, 5.676, 2.007], [-8.027, 5.676, 2.007], [0.0, 5.676, 2.007], [-4.013, 4.257, 4.013], [-4.013, 9.932, 4.013], [0.0, 4.257, 4.013], [-2.007, 8.514, 4.013], [-6.02, 8.514, 4.013], [-2.007, 2.838, 4.013], [-2.007, 7.095, 6.02], [-6.02, 7.095, 6.02], [2.007, 7.095, 6.02], [-4.013, 5.676, 6.02], [-8.027, 5.676, 6.02], [0.0, 5.676, 6.02], [-4.016, 9.898, 8.002], [-2.008, 2.873, 8.004], [-0.0, 4.277, 8.04], [-4.013, 4.26, 8.04], [-6.024, 8.494, 8.039], [-2.009, 8.513, 8.037], [3.999, 5.675, 9.967], [-2.0, 1.421, 9.971], [-0.053, 5.754, 10.015], [-5.973, 7.015, 10.01], [-2.07, 7.19, 10.11], [-3.953, 5.586, 10.116], [0.268, 4.506, 12.102], [1.739, 2.583, 12.097], [-4.058, 10.768, 12.362], [-1.969, 2.002, 12.37], [-2.286, 8.105, 12.457], [-3.737, 4.674, 12.466], [-5.968, 4.67, 13.68], [-0.064, 8.114, 13.681], [-4.515, 8.778, 13.719], [-1.499, 3.981, 13.733], [1.799, 5.595, 13.752], [0.214, 1.491, 13.753], [-2.999, 6.388, 14.05], [-5.423, 6.789, 15.112], [-0.585, 5.982, 15.11], [1.006, 3.541, 15.161], [-4.11, 10.814, 15.349], [-1.916, 1.945, 15.35], [-3.673, 4.346, 15.384], [-2.349, 8.439, 15.386], [-4.736, 8.752, 16.705], [-1.289, 4.014, 16.7], [0.415, 1.561, 16.727], [1.587, 5.521, 16.727], [-5.865, 4.83, 16.755], [-0.154, 7.952, 16.744], [-2.997, 6.387, 16.825], [1.002, 3.54, 18.184], [-1.863, 1.922, 18.152], [-0.701, 5.965, 18.206], [-3.583, 4.338, 18.204], [-2.434, 8.447, 18.204], [-5.305, 6.805, 18.217], [-4.161, 10.832, 18.167], [-1.285, 3.928, 19.624], [-0.143, 7.999, 19.635], [-3.004, 6.391, 19.658], [-5.879, 4.785, 19.672], [-4.739, 8.826, 19.65], [0.432, 1.518, 19.648], [1.589, 5.563, 19.644], [1.011, 3.556, 21.127], [-1.856, 1.907, 21.079], [-0.716, 5.943, 21.09], [-3.58, 4.378, 21.09], [-2.447, 8.424, 21.088], [-5.299, 6.79, 21.142], [-4.153, 10.847, 21.11]]}}], "notes_on_the_results": {"notes": ["at hole barriers under 0.02 eV the Fermi level is inside r²SCAN's own valence band, whose holes may hold the barrier up", "the search could add or remove atoms at the chemical potentials given, as if from a reservoir, and the interface energy includes what that gained; had the two crystals been their only source, with pure elements left over, the same cells would give 1.32 J/m², or less if those elements reacted in turn"]}, "run_times": ["structure search with the learned potential PET-MAD, 5 runs (141 to 249 atoms): 496 to 915 s each on 16 vCPUs (AMD EPYC, Intel Xeon).", "r²SCAN relaxation in our DFT code, 2 runs (141 to 149 atoms): 195 to 473 s each on 16 vCPUs (AMD EPYC, Intel Xeon).", "r²SCAN single point in our DFT code (149 atoms): 1,465 s on 16 vCPUs (AMD EPYC).", "r²SCAN relaxation in our DFT code, 2 runs (186 to 249 atoms): 141 to 454 s each on 60 vCPUs (AMD EPYC).", "r²SCAN single point in our DFT code, 3 runs (141 to 249 atoms): 149 to 565 s each on 60 vCPUs (AMD EPYC)."]}